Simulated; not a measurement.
{"step": "Ir(acac)(CO)2* → Ir(acac)(CO)* + CO*", "covered_by": "O*, 12 in the cell, or 7.4 a nm²", "abbreviations": {"acac": "acetylacetonate, C5H7O2"}, "face": "Ir(111)", "about": "Part of a network of reactions for the thermal atomic layer deposition of Ir on itself. The slab was cut from the crystal at rev-vdW-DF2's lattice (a = 3.859 Å), and is 11.1 Å thick, with its lowest 67% of atoms held. In rev-vdW-DF2's tests of this slab with Cl, CO and an adatom, a finer k-mesh than the energies' moved an energy of adsorption by up to 0.02 eV (1.0%), a wider cell (where the site was the same) by 0.05 eV (2.3%), and more held layers by 0.06 eV (2.9%), where the percentages are of those energies' mean size.", "method": "Plane-wave PAW DFT in our DFT code. rev-vdW-DF2 made the structures and vibrations, from starts that learned potentials proposed, and r²SCAN+rVV10, optB88-vdW and RPBE are single points on those structures. optB88-vdW is close kin to rev-vdW-DF2, so their agreement shows little. RPBE has no dispersion, so it binds large fragments too weakly, to the slab and to each other. A star marks what is adsorbed. Energies are electronic, with no zero-point energy unless they say so. PET-MAD ran with D3 dispersion. The slab is Ir150, with its lowest 100 atoms held, in a cell of 1.61 nm² by 30 Å, with a dipole correction. Its k-mesh is 2×2 shifted for structures and 3×3 shifted for energies, which are extrapolated from a Gaussian smearing of 0.2 eV. Each energy had a search for lower electronic states. rev-vdW-DF2's also tested for a magnet, and the other methods have spin only where it found one. In a bond or a structure the slab's atoms are marked (s) and the layer's (l), and z is from the slab's highest atom under the layer alone. Atoms count as bonded within 1.22 times the sum of their covalent radii plus 0.1 Å, and hollows of different stacking aren't told apart. Wavenumbers are with the slab held still, so by the reduced mass the stretch of a bond to one of its atoms is too low, by up to about half where that atom is much the lighter. The layer is held still too, so the stretch of a heavy atom's bond to one of its light atoms can be several times too low. The layer's copies are spectators, and whatever the equation names is added to them. Every structure has that same count, which stay whole on the slab but are arranged anew, and its energy is taken against the layer alone, as its own search arranged it, which needn't be the lowest way. What is added can squeeze the spectators into the rest of a small cell, which can cost more than on a wide face at this coverage. Only a metal atom that is added, bare or in a complex, may bond to spectators, and not if one of its ligands is their like. Any other bond to one counts as another species, and so as another step. Whether such a layer would form, or last at a process's temperature, isn't tested here. Each reactant and product is at its lowest found, in a cell of its own with the whole layer. But Ir(acac)(CO)2* was sought by landing the free molecule, so a lower form may lie behind a barrier. A path may pass through such a form, and the values still count from the given one.", "the_layer_alone_in_rev-vdW-DF2": {"copies_by_their_bonds": {"O to 3 Ir": 12}}, "search": "The learned potential PET-MAD began 18 scans and 40 guesses with the bonds half made, tried tops in 80 further arrangements of the spectators, and refined the lowest. DFT tried 2 of its lowest paths, and a lower one may exist. Moves between sites, of the spectators too, are taken to be faster than the step.", "known_errors": ["Against 15 barriers of small molecules on Ru, Rh, Ir and NiAl, derived from measurements (three are those of functionals that match molecular beams, one of them RPBE), the mean absolute error was 0.41 eV (46% of the mean size) in rev-vdW-DF2, 0.50 (55%) in r²SCAN+rVV10, 0.35 (39%) in optB88-vdW and 0.16 (18%) in RPBE. On average rev-vdW-DF2 put the 7 from the gas 0.56 eV (77%) too low, the 5 splittings on the surface 0.29 eV (31%) too low and the 3 recombinations 0.28 eV (22%) too high. In rev-vdW-DF2, 29 differences between them of over 0.2 eV (0.87 on average) were 58% off, and 86% had the right sign. So rev-vdW-DF2 missed our pass mark (0.2 eV and 25%, with differences under 50% off and 85% right in sign). RPBE met it. Trends between faces are barely tested. No measured case had a halogen, a precursor or a large ligand, or was on Mo or a silicide.", "In all 26 whole reactions that were checked against tabulated enthalpies (of metal halides, carbonyls and RuO₄), all four methods put the way from the gaseous precursor to the film too far uphill, by a mean 1.6 to 1.9 eV a molecule (47% to 57% of the mean size). Their spread doesn't show this error, and how it's shared among the steps is unknown.", "That check is of clean faces. Among spectators only two values were checked, water's binding among O on Ru and CO's barrier to burning among O on Rh (with 0.44 of a layer, against the measured 0.5), and the mean absolute error was 0.18 eV (20% of the mean size) in rev-vdW-DF2, 0.33 (37%) in r²SCAN+rVV10, 0.18 (21%) in optB88-vdW and 0.27 (30%) in RPBE. These are too few for a pass.", "A lower arrangement may exist. A fragment that is no step's reactant has seldom had such a start.", "Of 161 random states and tops on covered faces, a search twice as long from another seed found one lower by over 0.1 eV for 29 (18%), by 1.12 eV at most, and only a higher one for 25. It found one for 1 of the 2 that had none.", "In 14 random cases with no spin in the narrower cells, VASP's r²SCAN+rVV10 gave the saddles' heights over their two ends within 0.008 eV of this program's on average (1.0% of their mean size), and 0.04 eV at worst."], "outcome": "The top is a saddle that was converged on DFT's forces, with a negative curvature along its mode. DFT relaxations from its two sides gave the structures before and after it. Those could stop at 0.05 eV/Å, so either may be a shelf and no true minimum.", "top_above_the_reactants_eV": {"covered": {"rev-vdW-DF2": 0.56, "r²SCAN+rVV10": 0.59, "optB88-vdW": 0.52, "RPBE": 0.42, "range": "0.17 eV, 33% of their mean size (0.07 eV without RPBE)"}, "clean": {"rev-vdW-DF2": 0.42, "r²SCAN+rVV10": 0.35, "optB88-vdW": 0.45, "RPBE": 0.79}}, "top_above_the_free_molecule_eV": {"covered": {"rev-vdW-DF2": -1.29, "r²SCAN+rVV10": -1.84, "optB88-vdW": -1.35, "RPBE": 0.83, "range": "2.67 eV, 201% of their mean size (0.55 eV without RPBE)", "signs": "differ, but only by RPBE's"}, "clean": {"rev-vdW-DF2": -2.57, "r²SCAN+rVV10": -3.22, "optB88-vdW": -2.55, "RPBE": -0.18}}, "rise_of_the_top_from_the_clean_face_eV": {"rev-vdW-DF2": 1.28, "r²SCAN+rVV10": 1.37, "optB88-vdW": 1.21, "RPBE": 1.01, "range": "0.36 eV, 30% of their mean size (0.16 eV without RPBE)", "signs": "agree"}, "entrance": "PET-MAD pressed the molecule through the layer onto the slab and lifted it off in several ways, and DFT relaxed only the highest point of the lowest one or two, with the height of its centre held and springs that keep its bonds from stretching far, which can raise it. A point whose layer then moved by over 0.8 Å is passed over, so the easiest way in may be lower. It lay 3.4 Å from the slab, and at -0.49 eV against the free molecule in rev-vdW-DF2. So no clear barrier over the gas was seen, but the potential may hide one further in.", "rates": {"about": "By transition-state theory, at kT/h over the highest in free energy of the top and the two sides, with no tunnelling, diffusion or count of equivalent paths. Where two fragments meet, a constant is per site, and is to be multiplied by both coverages. The adsorbate's atoms vibrate harmonically on a rigid slab, with imaginary modes and those under 50 cm⁻¹ raised to that, which understates the entropy of what is loosely bound. They leave out the layer's own vibrations and the entropy of its arrangements. The products apart have no energy here, so no rise to them is counted.", "°C": [200, 300, 400], "forward": {"rev-vdW-DF2_zero_point_change_to_the_top_eV": -0.01, "rev-vdW-DF2_prefactor_over_the_top_at_300_°C_per_s": "5.2e+12", "log10_rate_constant_per_s": {"rev-vdW-DF2": [6.9, 7.9, 8.6], "r²SCAN+rVV10": [6.5, 7.6, 8.4], "optB88-vdW": [7.3, 8.2, 8.9], "RPBE": [8.4, 9.1, 9.7], "range": [1.9, 1.5, 1.3], "range_without_RPBE": [0.8, 0.6, 0.5]}}, "from_the_gas": {"about": "Of an ideal gas that is trapped at every collision, and then either leaves or takes this step, on 15 sites a nm². It assumes a free way to where the path begins, which may be a ready hole in the layer, so the real chance may be orders of magnitude lower.", "collisions_per_site_and_s_at_10_Pa": [4300.0, 3900.0, 3600.0], "log10_chance_per_collision_if_the_way_in_is_free": {"rev-vdW-DF2": [0.0, 0.0, 0.0], "r²SCAN+rVV10": [0.0, 0.0, 0.0], "optB88-vdW": [0.0, 0.0, 0.0], "RPBE": [-15.4, -13.7, -12.5], "range": [15.4, 13.7, 12.5], "range_without_RPBE": [0.0, 0.0, 0.0]}}}, "in_rev-vdW-DF2": {"apart": {"Ir(acac)(CO)2*": "Ir to 3 Ir; C to 1 Ir (×2)"}, "along_the_path": {"before": {"eV_against_the_top_on_the_structures_mesh": -0.54, "parting_Ir1–C18_Å": 2.05, "bonded": "Ir to 3 Ir; C to 1 Ir (×2)"}, "top": {"eV_against_the_top_on_the_structures_mesh": 0.0, "parting_Ir1–C18_Å": 3.0, "bonded": "Ir to 3 Ir; C to 1 Ir (×2)"}, "after": {"eV_against_the_top_on_the_structures_mesh": -0.44, "parting_Ir1–C18_Å": 3.55, "bonded": "Ir to 3 Ir; C to 1 Ir (×2)"}}, "at_the_top": {"bonds_to_the_slab_Å": {"Ir1–Ir(s)": [2.53, 2.67, 2.94], "C16–Ir(s)": [2.03], "C18–Ir(s)": [1.85]}, "own_bonds_Å": {"C2–C6": 1.5, "Ir1–O7": 2.01, "C6–O7": 1.3, "C6–C8": 1.4, "C8–C10": 1.4, "C10–C11": 1.5, "Ir1–O15": 2.0, "C10–O15": 1.3, "Ir1–C16": 1.97, "C16–O17": 1.18, "C18–O19": 1.16}, "bader_charge_e": 0.12, "bader_charges_e": {"Ir1": 0.72, "C2": 0.02, "C6": 0.69, "O7": -1.01, "C8": -0.0, "C10": 0.71, "C11": 0.03, "O15": -1.04, "C16": 0.83, "O17": -1.05, "C18": 0.97, "O19": -1.08}, "work_function_eV": {"the_layer_alone": 6.26, "with_it": 5.29}, "wavenumbers_cm-1": "48i 32 56 63 70 76 84 89 91 107 129 149 164 178 227 240 254 276 410 418 423 454 457 473 488 508 528 609 639 683 792 932 939 999 1007 1012 1017 1168 1266 1331 1343 1345 1402 1413 1421 1427 1494 1518 1820 1992 2939 2951 3012 3015 3063 3063 3122", "to_the_nearest_spectators_Å": ["H5–O(l) 2.60", "C16–O(l) 3.00", "C10–O(l) 3.00"], "structure_Å": "Ir1 0.00 0.00 2.07; C2 0.51 3.66 4.22; H3 -0.54 3.76 4.52; H4 1.17 4.00 5.03; H5 0.67 4.32 3.35; C6 0.81 2.26 3.80; O7 -0.15 1.71 3.12; C8 2.03 1.66 4.12; H9 2.75 2.25 4.69; C10 2.40 0.35 3.78; C11 3.71 -0.24 4.21; H12 4.34 -0.37 3.32; H13 3.54 -1.24 4.64; H14 4.23 0.40 4.93; O15 1.67 -0.45 3.06; C16 -1.94 -0.35 2.06; O17 -2.75 -0.53 2.89; C18 -0.23 -2.99 2.05; O19 -0.21 -3.26 3.18; Ir(s) -1.69 -0.36 0.04; Ir(s) 1.07 -0.38 -0.19; Ir(s) -0.30 1.93 -0.13; Ir(s) -0.27 -2.73 0.22; O(l) 0.98 5.88 1.29; O(l) -4.39 1.17 1.22; O(l) 3.76 1.14 1.23"}}, "notes": ["In RPBE the reactant lies above the free molecule at this structure, so barriers and rates from that state mean little there."], "run_times": ["a search for a fragment's layers with the learned potential PET-MAD (179 atoms): 2,130 s on 16 vCPUs (AMD EPYC).", "anneals by molecular dynamics, and relaxations with a learned potential, and not DFT (162 atoms): 146 s on one shared H100.", "relaxations with a learned potential, and not DFT (162 atoms): 1 s on one shared H100.", "rev-vdW-DF2 relaxation of a slab in our DFT code, 4 runs (162 atoms): 179 to 242 s each on 16 vCPUs (AMD EPYC).", "a run of our DFT code that needed more memory, 3 runs (162 to 181 atoms): 199 to 470 s each on 16 vCPUs (AMD EPYC, Intel Xeon).", "rev-vdW-DF2 single point on a slab in our DFT code, with a search for lower electronic states, 3 runs (162 to 181 atoms): 805 to 1,369 s each on 32 vCPUs (AMD EPYC, Intel Xeon).", "a search for a fragment's poses with the learned potential PET-MAD (169 atoms): 3,458 s on 16 vCPUs (AMD EPYC).", "a search for a step's saddles with the learned potential PET-MAD, 2 runs (169 to 181 atoms): 2,086 to 4,709 s each on 16 vCPUs (AMD EPYC, Intel Xeon).", "a search for a fragment's poses among spectators with the learned potential PET-MAD (181 atoms): 2,029 s on 16 vCPUs (Intel Xeon).", "rev-vdW-DF2 search for a saddle and its ends in our DFT code, with the learned potential PET-MAD choosing the steps (181 atoms): 5,114 s on 16 vCPUs (Intel Xeon).", "r²SCAN+rVV10 single point on a slab in our DFT code, with a search for lower electronic states, 2 runs (162 to 181 atoms): 582 to 800 s each on 16 vCPUs (AMD EPYC).", "optB88-vdW single point on a slab in our DFT code, with a search for lower electronic states, 2 runs (162 to 181 atoms): 315 to 319 s each on 16 vCPUs (AMD EPYC).", "RPBE single point on a slab in our DFT code, with a search for lower electronic states, 2 runs (162 to 181 atoms): 204 to 437 s each on 16 vCPUs (Intel Xeon).", "rev-vdW-DF2 single point on a slab in our DFT code, with a search for lower electronic states (162 atoms): 308 s on 16 vCPUs (Intel Xeon).", "rev-vdW-DF2 force constants of an adsorbate by finite differences in our DFT code, 4 runs (181 atoms): 2,092 to 3,932 s each on 16 vCPUs (AMD EPYC, Intel Xeon)."]}